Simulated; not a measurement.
{"material": "amorphous Sc₀.₉Mg₀.₁O₁.₄₅ on monolayer MoTe₂", "family": "amorphous insulators on monolayer channels", "design": {"channel": "MoTe2", "host": "Sc", "guest": "Mg", "share": 0.1, "nitrogen": 0}, "what": "one periodic stack of amorphous Sc₀.₉Mg₀.₁O₁.₄₅ and monolayer MoTe₂, with two interfaces", "formula": "Mg6Mo12Sc54H8O91Te24", "method": "A stack is periodic, with one perfect trigonal prismatic sheet of 12 formula units between the two faces of a film of the insulator. The film was melted and quenched alone by the learned potential PET-MAD, with every mass set to 25 u, and four hydrogens on each face, which extra anions balance (two H₂O in an oxide). Restraints kept it within 21 Å, the anions apart, and each hydrogen on an anion near its face. That potential, with D3's dispersion, laid the sheet on the film and set the stack's height. Then r²SCAN+rVV10 relaxed its atoms for up to about eight steps at Γ, and r²SCAN at one other k-point lined up the sheet and the film's middle by the potentials at their atoms. The insulator's edges are medians over 6 cells of the glass alone, which PET-MAD quenched and r²SCAN relaxed. They are from PBE0 with 1/ε∞ of exact exchange, in one snapshot of PET-MAD's zero-point and 300 K vibrations. The sheet is cut from the 2H crystal, as r²SCAN+rVV10 relaxes that. Its edges are the free sheet's in HSE06, each moved as spin–orbit coupling moves r²SCAN's. The code is our DFT code, but for the crystal, the spin–orbit shifts and the glass's ε∞, which are VASP's.", "check_against_measurements": {"summary": "This method failed its check, against 20 barriers for holes by photoemission on MoS₂ and WS₂ of one or more layers. A change of insulator was 1.31 eV off (root mean square), where 0.5 was allowed and predicting no change gives 1.28. The values were 1.0 eV off, and the worst, one each of TiO₂ and ZnO, 2.5 eV. Three changes of channel on silica were 0.95 eV off, against 0.57. Six conduction edges by internal photoemission were from 0.4 eV too low to 1.4 eV too high. These figures are from before hydrogen was tethered to the anions in the melt. The channel's gap, which the barrier for electrons subtracts, is unchecked, as are the density, the permittivity and the bonds.", "properties": {}}, "caveats": ["The barriers rest on the dipoles of the film's faces, which the potential and the assumed amount of hydrogen set, and the standard errors leave that out. The potential feels no long-range field, and nothing keeps a film unpolarised. So a stack's barriers are for the film's middle, between faces whose own can differ by 2 eV. An insulator that is grown on a sheet may meet it quite differently, and its screening of the sheet's gap isn't included.", "A stack has a gap if r²SCAN gives it over 0.3 eV at its one k-point. The others are averaged in, and the mean is unsound if they are the majority.", "By our own rule, a cell is partly crystallised if its cations' strongest Bragg peak is over half a perfect crystal's. Glassy ones have 0.15 to 0.4 of it, and some lie between.", "The hybrid's gaps of these glasses can miss those of real films by about 2 eV either way. Silica's is 9.9 eV against a measured 8.9 (Afanas'ev and Stesmans, 2000).", "The quick quench leaves defects in some films, such as molecules of water, or silicon with under four anions."], "this_stack": {"electron_barrier_ev": 2.93, "hole_barrier_ev": 1.661, "r2scan_gap_at_one_k_point_ev": 1.497}, "mean_of_all_stacks": {"electron_barrier_ev": 2.63, "hole_barrier_ev": 1.961, "percent_with_a_gap": 100.0}, "partly_crystallised": false, "strongest_bragg_peak_of_the_cations": 0.403, "closest_pair_across_without_hydrogen": {"atoms": "Te–O", "angstrom": 3.03}, "hydrogens_on_no_anion": 0, "oxygens_with_two_or_more_hydrogens": 0, "quench_ps": 14.7, "structure_from_learned_potential": {"lattice_angstrom": [[12.271, 0.0, 0.0], [-6.135, 10.627, 0.0], [0.0, 0.0, 23.7]], "sites_fractional": [["Mo", 0.1627, 0.643, 0.0656], ["Te", 0.8301, 0.3103, 0.9912], ["Te", 0.8306, 0.3083, 0.1442], ["Mo", 0.3306, 0.9749, 0.0653], ["Te", 0.9911, 0.641, 0.9922], ["Te", 0.9978, 0.644, 0.1425], ["Mo", 0.163, 0.1433, 0.0662], ["Te", 0.8286, 0.8115, 0.9925], ["Te", 0.8308, 0.8111, 0.1435], ["Mo", 0.3307, 0.4766, 0.0663], ["Te", 0.9969, 0.1429, 0.9905], ["Te", 0.9988, 0.1441, 0.1437], ["Mo", 0.4964, 0.8089, 0.0664], ["Te", 0.1627, 0.4751, 0.9907], ["Te", 0.1634, 0.4774, 0.1418], ["Mo", 0.4916, 0.305, 0.0687], ["Te", 0.1626, 0.9754, 0.99], ["Te", 0.1627, 0.9737, 0.1396], ["Mo", 0.6622, 0.6439, 0.0687], ["Te", 0.3297, 0.3088, 0.9904], ["Te", 0.327, 0.3096, 0.1429], ["Mo", 0.8317, 0.9787, 0.068], ["Te", 0.4982, 0.6424, 0.9906], ["Te", 0.4951, 0.6429, 0.1434], ["Mo", 0.6638, 0.1443, 0.0677], ["Te", 0.3299, 0.8082, 0.9889], ["Te", 0.3291, 0.8086, 0.1413], ["Mo", 0.8297, 0.4741, 0.069], ["Te", 0.4978, 0.1427, 0.9912], ["Te", 0.494, 0.1394, 0.1434], ["Mo", 0.9946, 0.8092, 0.0665], ["Te", 0.6592, 0.4709, 0.9967], ["Te", 0.6612, 0.4747, 0.1442], ["Mo", 0.9963, 0.3088, 0.0669], ["Te", 0.6654, 0.9787, 0.9917], ["Te", 0.6626, 0.976, 0.1426], ["Sc", 0.9097, 0.937, 0.6432], ["O", 0.4446, 0.9479, 0.3728], ["Sc", 0.8148, 0.8937, 0.35], ["O", 0.7602, 0.8041, 0.4397], ["O", 0.4425, 0.3314, 0.7849], ["Sc", 0.7366, 0.6672, 0.706], ["O", 0.5121, 0.6341, 0.7793], ["O", 0.5498, 0.3132, 0.5306], ["O", 0.7726, 0.0319, 0.358], ["Sc", 0.0375, 0.1806, 0.8089], ["O", 0.1788, 0.3409, 0.8314], ["Sc", 0.5254, 0.0919, 0.6062], ["O", 0.7663, 0.4845, 0.4634], ["Sc", 0.8386, 0.9051, 0.5102], ["O", 0.7881, 0.2738, 0.4431], ["O", 0.4559, 0.7975, 0.719], ["O", 0.2588, 0.083, 0.5603], ["Sc", 0.443, 0.0259, 0.8393], ["O", 0.081, 0.1051, 0.6313], ["Sc", 0.5137, 0.5961, 0.3437], ["Sc", 0.334, 0.7577, 0.5776], ["O", 0.0206, 0.2435, 0.7314], ["O", 0.9825, 0.2126, 0.4184], ["O", 0.737, 0.5084, 0.7431], ["Sc", 0.2881, 0.3366, 0.4159], ["Sc", 0.187, 0.2954, 0.6706], ["O", 0.0965, 0.8846, 0.6262], ["Sc", 0.2332, 0.0592, 0.6435], ["O", 0.9928, 0.7276, 0.8163], ["O", 0.9751, 0.7321, 0.4915], ["Sc", 0.0975, 0.6515, 0.4971], ["O", 0.4576, 0.3304, 0.4283], ["Sc", 0.9607, 0.8729, 0.7918], ["O", 0.2098, 0.1187, 0.2562], ["O", 0.0562, 0.2736, 0.5468], ["Sc", 0.3643, 0.9013, 0.4628], ["O", 0.7818, 0.2947, 0.7426], ["O", 0.8172, 0.0453, 0.6367], ["O", 0.6237, 0.0841, 0.682], ["Sc", 0.53, 0.3408, 0.8578], ["O", 0.3432, 0.5856, 0.8568], ["Sc", 0.854, 0.6354, 0.5709], ["Sc", 0.8618, 0.4483, 0.4045], ["O", 0.1885, 0.5723, 0.5454], ["Sc", 0.369, 0.4593, 0.8089], ["O", 0.1787, 0.1849, 0.3606], ["O", 0.9795, 0.8901, 0.3836], ["O", 0.876, 0.9599, 0.8434], ["Sc", 0.0338, 0.3556, 0.4752], ["O", 0.4714, 0.5585, 0.5054], ["O", 0.0227, 0.6348, 0.5807], ["O", 0.2189, 0.7372, 0.4239], ["Sc", 0.0495, 0.434, 0.7324], ["Mg", 0.3292, 0.2648, 0.2974], ["O", 0.2808, 0.339, 0.5941], ["O", 0.3945, 0.153, 0.8608], ["O", 0.7649, 0.6452, 0.8877], ["O", 0.6724, 0.5777, 0.5507], ["O", 0.6262, 0.1076, 0.8257], ["O", 0.8632, 0.6463, 0.6568], ["Sc", 0.5903, 0.4786, 0.4779], ["O", 0.8167, 0.0593, 0.5117], ["O", 0.9233, 0.3772, 0.5365], ["O", 0.1788, 0.6086, 0.3251], ["O", 0.2178, 0.5959, 0.7632], ["Sc", 0.0976, 0.8914, 0.5426], ["Sc", 0.588, 0.1899, 0.7295], ["O", 0.2416, 0.2109, 0.4768], ["O", 0.879, 0.1829, 0.8383], ["Sc", 0.74, 0.3307, 0.5211], ["Sc", 0.8128, 0.3045, 0.8265], ["O", 0.4041, 0.6309, 0.6073], ["O", 0.4334, 0.7951, 0.5035], ["O", 0.9161, 0.8629, 0.7142], ["Sc", 0.8744, 0.194, 0.5773], ["O", 0.8845, 0.8267, 0.5743], ["Sc", 0.388, 0.169, 0.4944], ["O", 0.2254, 0.44, 0.4618], ["Mg", 0.1586, 0.4928, 0.8513], ["Sc", 0.0024, 0.1784, 0.3371], ["Sc", 0.258, 0.5802, 0.3996], ["Sc", 0.1474, 0.7131, 0.801], ["Sc", 0.6234, 0.9053, 0.6758], ["O", 0.1487, 0.6421, 0.8805], ["O", 0.4836, 0.4372, 0.3017], ["O", 0.5111, 0.489, 0.8692], ["O", 0.229, 0.8244, 0.5283], ["O", 0.6208, 0.9452, 0.4446], ["Sc", 0.3494, 0.0306, 0.3531], ["Sc", 0.6254, 0.671, 0.845], ["O", 0.0419, 0.5044, 0.4339], ["Sc", 0.3012, 0.1472, 0.7814], ["Sc", 0.0673, 0.7234, 0.6628], ["O", 0.249, 0.729, 0.6534], ["Sc", 0.1464, 0.175, 0.5493], ["O", 0.4095, 0.0644, 0.7612], ["Sc", 0.4143, 0.7244, 0.8036], ["O", 0.4429, 0.2034, 0.3253], ["Sc", 0.8294, 0.1642, 0.7022], ["O", 0.7137, 0.3921, 0.8508], ["O", 0.1581, 0.4542, 0.6584], ["O", 0.3208, 0.4771, 0.3598], ["O", 0.5135, 0.9136, 0.6055], ["O", 0.7329, 0.3782, 0.3379], ["Sc", 0.5856, 0.6573, 0.5957], ["O", 0.6871, 0.7832, 0.6584], ["Sc", 0.792, 0.1155, 0.4331], ["Sc", 0.5695, 0.8906, 0.3656], ["O", 0.739, 0.9923, 0.7468], ["O", 0.3681, 0.0126, 0.6512], ["O", 0.9922, 0.5355, 0.6892], ["Mg", 0.1271, 0.0503, 0.4296], ["Sc", 0.5514, 0.7338, 0.4703], ["Sc", 0.8167, 0.5796, 0.8173], ["Mg", 0.0884, 0.9864, 0.3097], ["O", 0.4675, 0.0477, 0.5169], ["Sc", 0.1208, 0.7278, 0.3552], ["O", 0.9379, 0.6325, 0.3725], ["Sc", 0.298, 0.4838, 0.5473], ["O", 0.1669, 0.8223, 0.7328], ["O", 0.6263, 0.563, 0.3963], ["O", 0.1142, 0.0627, 0.7973], ["O", 0.2901, 0.2038, 0.7002], ["O", 0.5746, 0.2885, 0.6667], ["O", 0.3281, 0.4398, 0.7188], ["Sc", 0.6116, 0.9652, 0.5307], ["O", 0.1858, 0.8968, 0.3199], ["Sc", 0.7311, 0.0134, 0.8256], ["O", 0.9047, 0.3068, 0.6462], ["Sc", 0.3239, 0.6005, 0.6873], ["O", 0.638, 0.781, 0.3221], ["Sc", 0.801, 0.4482, 0.6797], ["Mg", 0.598, 0.4117, 0.6017], ["Mg", 0.4568, 0.3799, 0.7031], ["O", 0.3399, 0.8432, 0.8152], ["O", 0.652, 0.8178, 0.5414], ["Sc", 0.0339, 0.4778, 0.6046], ["O", 0.9473, 0.0143, 0.298], ["Sc", 0.5646, 0.3764, 0.3548], ["O", 0.4536, 0.7067, 0.3959], ["O", 0.5761, 0.5252, 0.6559], ["O", 0.2881, 0.0248, 0.4336], ["O", 0.034, 0.0001, 0.5023], ["O", 0.5859, 0.8292, 0.8578], ["Sc", 0.3448, 0.8841, 0.7097], ["O", 0.9877, 0.4462, 0.8124], ["O", 0.7677, 0.7134, 0.7911], ["O", 0.0045, 0.3205, 0.298], ["Sc", 0.8713, 0.7167, 0.4231], ["O", 0.6936, 0.1606, 0.5612], ["O", 0.7721, 0.4411, 0.5937], ["H", 0.137, 0.5327, 0.3027], ["H", 0.9623, 0.3172, 0.2634], ["H", 0.7159, 0.3008, 0.32], ["H", 0.244, 0.0899, 0.2274], ["H", 0.895, 0.9609, 0.883], ["H", 0.5575, 0.8279, 0.896], ["H", 0.0686, 0.6195, 0.897], ["H", 0.7316, 0.5836, 0.9173]]}, "structure_after_r2scan": {"lattice_angstrom": [[12.271, 0.0, 0.0], [-6.135, 10.627, 0.0], [0.0, 0.0, 23.7]], "sites_fractional": [["Mo", 0.1393, 0.6421, 0.0738], ["Te", 0.805, 0.2917, 0.9965], ["Te", 0.8078, 0.2929, 0.1553], ["Mo", 0.3212, 0.9572, 0.0752], ["Te", 0.9692, 0.6243, 0.9962], ["Te", 0.9732, 0.6257, 0.1542], ["Mo", 0.1395, 0.142, 0.0751], ["Te", 0.8059, 0.7972, 0.9974], ["Te", 0.8061, 0.7918, 0.1559], ["Mo", 0.3236, 0.4598, 0.0737], ["Te", 0.9718, 0.1245, 0.9967], ["Te", 0.9752, 0.1287, 0.1557], ["Mo", 0.4562, 0.7758, 0.0758], ["Te", 0.1394, 0.4587, 0.0048], ["Te", 0.1412, 0.461, 0.1426], ["Mo", 0.4545, 0.2739, 0.0761], ["Te", 0.1387, 0.9582, 0.0055], ["Te", 0.1366, 0.9564, 0.1425], ["Mo", 0.6396, 0.6421, 0.0761], ["Te", 0.3058, 0.2909, 0.9951], ["Te", 0.3055, 0.2946, 0.1542], ["Mo", 0.8225, 0.9608, 0.0778], ["Te", 0.4753, 0.6279, 0.9953], ["Te", 0.4718, 0.6245, 0.1548], ["Mo", 0.6397, 0.1413, 0.0768], ["Te", 0.3072, 0.7924, 0.995], ["Te", 0.304, 0.7905, 0.1546], ["Mo", 0.8206, 0.4578, 0.076], ["Te", 0.4737, 0.1237, 0.9971], ["Te", 0.471, 0.1235, 0.1553], ["Mo", 0.9547, 0.7754, 0.0748], ["Te", 0.6363, 0.4559, 0.009], ["Te", 0.6382, 0.4578, 0.1457], ["Mo", 0.9574, 0.277, 0.075], ["Te", 0.64, 0.9594, 0.0082], ["Te", 0.638, 0.958, 0.1464], ["Sc", 0.9149, 0.9404, 0.6416], ["O", 0.4382, 0.9417, 0.3659], ["Sc", 0.8174, 0.9008, 0.3469], ["O", 0.7626, 0.816, 0.4351], ["O", 0.4464, 0.3394, 0.7833], ["Sc", 0.743, 0.6782, 0.7084], ["O", 0.5199, 0.6416, 0.7799], ["O", 0.553, 0.3138, 0.5307], ["O", 0.7593, 0.0265, 0.3521], ["Sc", 0.0412, 0.1878, 0.8068], ["O", 0.1819, 0.3482, 0.8297], ["Sc", 0.5258, 0.0906, 0.6016], ["O", 0.7683, 0.4825, 0.4633], ["Sc", 0.8436, 0.9104, 0.507], ["O", 0.7985, 0.2769, 0.4422], ["O", 0.4605, 0.8037, 0.7174], ["O", 0.2641, 0.0856, 0.5581], ["Sc", 0.4485, 0.0341, 0.8363], ["O", 0.0858, 0.1107, 0.6291], ["Sc", 0.5269, 0.5989, 0.3418], ["Sc", 0.3359, 0.7625, 0.5741], ["O", 0.0257, 0.2519, 0.7295], ["O", 0.9819, 0.2099, 0.411], ["O", 0.7471, 0.5233, 0.7455], ["Sc", 0.3053, 0.3483, 0.4173], ["Sc", 0.191, 0.3024, 0.6687], ["O", 0.0998, 0.8903, 0.6243], ["Sc", 0.2371, 0.0647, 0.6411], ["O", 0.9996, 0.738, 0.8191], ["O", 0.9743, 0.7325, 0.4883], ["Sc", 0.0995, 0.6535, 0.4945], ["O", 0.4686, 0.3334, 0.4268], ["Sc", 0.9673, 0.8816, 0.7923], ["O", 0.2314, 0.0956, 0.2675], ["O", 0.0531, 0.2668, 0.5395], ["Sc", 0.3708, 0.9023, 0.4563], ["O", 0.7866, 0.302, 0.7388], ["O", 0.8224, 0.0497, 0.6334], ["O", 0.6294, 0.0912, 0.6775], ["Sc", 0.5347, 0.3479, 0.8554], ["O", 0.3468, 0.5929, 0.8555], ["Sc", 0.8576, 0.6414, 0.569], ["Sc", 0.8646, 0.45, 0.4037], ["O", 0.1918, 0.5778, 0.5439], ["Sc", 0.3726, 0.4659, 0.8074], ["O", 0.1983, 0.2011, 0.3604], ["O", 0.9793, 0.8886, 0.3798], ["O", 0.8856, 0.9745, 0.8419], ["Sc", 0.0302, 0.352, 0.4699], ["O", 0.4705, 0.5553, 0.4969], ["O", 0.0275, 0.6438, 0.579], ["O", 0.2247, 0.7338, 0.4218], ["Sc", 0.055, 0.443, 0.7309], ["Mg", 0.3414, 0.263, 0.299], ["O", 0.2808, 0.3459, 0.5909], ["O", 0.4019, 0.1614, 0.8593], ["O", 0.7574, 0.6365, 0.8934], ["O", 0.6741, 0.5819, 0.5491], ["O", 0.6315, 0.116, 0.8218], ["O", 0.8652, 0.6533, 0.6557], ["Sc", 0.5958, 0.4801, 0.4767], ["O", 0.816, 0.0611, 0.5061], ["O", 0.9295, 0.3824, 0.5344], ["O", 0.1821, 0.595, 0.3237], ["O", 0.2229, 0.605, 0.762], ["Sc", 0.1025, 0.8938, 0.5398], ["Sc", 0.5924, 0.1937, 0.7266], ["O", 0.2501, 0.2143, 0.475], ["O", 0.8833, 0.1919, 0.8367], ["Sc", 0.7457, 0.3348, 0.5208], ["Sc", 0.8159, 0.312, 0.8229], ["O", 0.4102, 0.6364, 0.6043], ["O", 0.4351, 0.7936, 0.5005], ["O", 0.9195, 0.8671, 0.7144], ["Sc", 0.8776, 0.1955, 0.5734], ["O", 0.8879, 0.8314, 0.572], ["Sc", 0.3936, 0.1697, 0.491], ["O", 0.2241, 0.4415, 0.4588], ["Mg", 0.1623, 0.4995, 0.8501], ["Sc", 0.0341, 0.1918, 0.3332], ["Sc", 0.2696, 0.5837, 0.3981], ["Sc", 0.1529, 0.7203, 0.802], ["Sc", 0.6284, 0.9138, 0.6734], ["O", 0.1487, 0.6439, 0.8824], ["O", 0.4945, 0.4374, 0.3012], ["O", 0.5099, 0.4919, 0.8693], ["O", 0.2323, 0.8283, 0.5235], ["O", 0.6127, 0.9517, 0.4404], ["Sc", 0.3447, 0.026, 0.3456], ["Sc", 0.6276, 0.6751, 0.8472], ["O", 0.0414, 0.5064, 0.4317], ["Sc", 0.3065, 0.1551, 0.7791], ["Sc", 0.0685, 0.7285, 0.6616], ["O", 0.2528, 0.7349, 0.6512], ["Sc", 0.1519, 0.1788, 0.5467], ["O", 0.4135, 0.0707, 0.759], ["Sc", 0.4208, 0.7324, 0.8031], ["O", 0.4582, 0.2046, 0.3262], ["Sc", 0.8364, 0.1721, 0.6982], ["O", 0.7185, 0.3981, 0.8503], ["O", 0.1623, 0.462, 0.6568], ["O", 0.3367, 0.4831, 0.36], ["O", 0.5162, 0.9169, 0.6022], ["O", 0.7426, 0.375, 0.3354], ["Sc", 0.5938, 0.6665, 0.596], ["O", 0.695, 0.7927, 0.6575], ["Sc", 0.7905, 0.1148, 0.4266], ["Sc", 0.5687, 0.8911, 0.3601], ["O", 0.7445, 0.0016, 0.7441], ["O", 0.3733, 0.0191, 0.6501], ["O", 0.9934, 0.5391, 0.6863], ["Mg", 0.1362, 0.0561, 0.4264], ["Sc", 0.5567, 0.7368, 0.4673], ["Sc", 0.8234, 0.5895, 0.8208], ["Mg", 0.0782, 0.9589, 0.3067], ["O", 0.4695, 0.0474, 0.5131], ["Sc", 0.1209, 0.7117, 0.3529], ["O", 0.9377, 0.6311, 0.3703], ["Sc", 0.303, 0.4916, 0.5435], ["O", 0.169, 0.8247, 0.7323], ["O", 0.6442, 0.57, 0.3953], ["O", 0.12, 0.071, 0.7955], ["O", 0.2948, 0.2112, 0.698], ["O", 0.5825, 0.3053, 0.6694], ["O", 0.333, 0.4482, 0.7171], ["Sc", 0.6147, 0.969, 0.5263], ["O", 0.1796, 0.8755, 0.3169], ["Sc", 0.7366, 0.0218, 0.8229], ["O", 0.9137, 0.3098, 0.6419], ["Sc", 0.3284, 0.6081, 0.6846], ["O", 0.6464, 0.7805, 0.3172], ["Sc", 0.8009, 0.4581, 0.68], ["Mg", 0.603, 0.418, 0.6007], ["Mg", 0.4636, 0.3876, 0.7017], ["O", 0.3443, 0.8496, 0.8155], ["O", 0.6564, 0.8216, 0.5382], ["Sc", 0.0357, 0.4834, 0.603], ["O", 0.9614, 0.0238, 0.2971], ["Sc", 0.5767, 0.3769, 0.3537], ["O", 0.464, 0.711, 0.3923], ["O", 0.5847, 0.5354, 0.6557], ["O", 0.2924, 0.0265, 0.4278], ["O", 0.0399, 0.0032, 0.4987], ["O", 0.5944, 0.8389, 0.8581], ["Sc", 0.3463, 0.8871, 0.7076], ["O", 0.9914, 0.4566, 0.8103], ["O", 0.7754, 0.7242, 0.7958], ["O", 0.0626, 0.3405, 0.2888], ["Sc", 0.869, 0.7158, 0.4188], ["O", 0.6961, 0.163, 0.5587], ["O", 0.7777, 0.4472, 0.5928], ["H", 0.1438, 0.512, 0.3055], ["H", 0.0284, 0.3433, 0.2526], ["H", 0.7219, 0.2955, 0.3186], ["H", 0.2584, 0.0617, 0.2376], ["H", 0.9072, 0.982, 0.8814], ["H", 0.5701, 0.8446, 0.8965], ["H", 0.0654, 0.6183, 0.896], ["H", 0.714, 0.5659, 0.9187]]}, "definitions": "The barrier for holes is the channel's valence edge less the insulator's, and that for electrons is the insulator's conduction edge less the channel's. By our own rule, the glass's valence edge passes over one filled level for every 20 anions, which in oxides usually puts it 0.2 to 0.7 eV under the highest, and with nitrogen can put it further. Its conduction edge passes over up to as many empty levels that are spread over fewer than ten atoms.", "run_times": ["r²SCAN and HSE06 on the channel in our DFT code, 2 runs (3 to 12 atoms): 17 to 235 s each on 16 vCPUs (AMD EPYC, Intel Xeon).", "melt, quench and vibrations of the glass with PET-MAD, 6 runs (108 atoms): 917 to 2,908 s each on 4 vCPUs (AMD EPYC, Intel Xeon).", "r²SCAN relaxation of the glass in our DFT code, 6 runs (108 atoms): 104 to 347 s each on 16 vCPUs (AMD EPYC, Intel Xeon).", "levels of the glass in our DFT code, once with HSE06 and twice with dielectric-dependent PBE0, 6 runs (108 atoms): 238 to 462 s each on 16 vCPUs (AMD EPYC).", "melt and quench of the film with PET-MAD, 16 runs (159 atoms): 1,037 to 3,453 s each on 4 vCPUs (AMD EPYC, Intel Xeon).", "relaxation of the sheet on the film with PET-MAD and D3, 16 runs (195 atoms): 449 to 844 s each on 4 vCPUs (AMD EPYC).", "r²SCAN+rVV10 relaxation of the stack in our DFT code, 15 runs (195 atoms): 122 to 194 s each on 16 vCPUs (AMD EPYC).", "r²SCAN+rVV10 relaxation of the stack in our DFT code, with no result as it stopped with an error, 2 runs: 103 to 145 s each on 16 vCPUs (AMD EPYC)."]}